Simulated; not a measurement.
{"material": "amorphous Sb₃₂Si₃₂Te₃₆", "family": "selector and phase-change alloys", "design": {"base": "Te", "second": "Sb", "second_percent": 32, "third": "Si", "third_percent": 32, "fourth": null, "fourth_percent": 0}, "nominal_atomic_percent": {"Sb": 32.0, "Si": 32.0, "Te": 36.0}, "method": "A learned potential (a NEP) cooled 6 melts of about 100 atoms (starting temperature 1200 K) at 0.7 K/ps, under 0.3 GPa, and another, PET-MAD, annealed them. r²SCAN+rVV10 then relaxed each glass's atoms and volume at 0 K. The melts were cooled under a load, which was chosen to bring six trial glasses near their measured densities. So fast a quench leaves more disorder than a real glass has, and the composition may really crystallise or unmix. The cells were relaxed in r²SCAN+rVV10 at one k-point, without spin, first by VASP and then more tightly by our DFT code, which moved a cell's atoms by up to 0.08 Å. The density, the neighbours, the spectrum and HSE06's levels are our DFT code's, of the cells as it left them. The moduli, the formation energy and any dielectric constant are VASP's, of the cells as VASP had left them. A cell counts as relaxed if no force is over 0.15 eV/Å. A learned potential proposes how the ions follow a strain or a field, and directions in which it slides are pinned. That can leave one cell's modulus a fifth too high. The moduli are Voigt's averages, an upper bound. Neighbours are counted within 0.4 Å of the sum of their covalent radii but not across four-membered rings, and their means are over the atoms. The mean bond length averages each kind of bond's median. The formation energy is from the elements' crystals and molecules, whose runs had their own cutoff and k-meshes, with no correction. The electrons' responses are plain r²SCAN's. The spectrum is our DFT code's, of independent electrons on a 2×2×2 mesh, with the empty bands raised by HSE06's shift. Tauc's line is fitted where α is 100,000 to 400,000 per cm. The index is at 1550 nm, from that spectrum alone. The index leaves out the defects' absorption, below the Tauc gap or under 0.25 eV in r²SCAN. From that cut up to the foot of the range of Tauc's fit, or to 0.2 eV above the cut if that is higher, ε₂ is capped by a curve of Tauc's form, (1 − cut/E)², which is scaled to meet the spectrum there, so that ε₂ falls to zero with no step. That shape is a choice. The index's standard error holds the cut and the cap still. A nearly gapless cell's index can be a fifth from the others'. In plain r²SCAN the mean gap of the cells is 0.47 eV at Γ, but 0.23 eV on the spectrum's mesh, so a gap at Γ can overstate a cell's band gap.", "check_against_measurements": {"summary": "Against measurements on chalcogenide films and glasses, this method's mean error, and its root-mean-square error in a change, were: density 3% low and 4% (32 cases, and 1 with no value); Young's modulus 14% low and 20% (32 cases); index 7% high and 11% (18 cases); dielectric constant κ 4% high and 24% (8 cases, and 2 with no value); Tauc gap 22% low and 29% (27 cases). Over amorphous materials of all sorts, they were 1% high and 2% for 50 bond lengths, and 1% high and 13% for 53 coordination numbers. Between like materials the Tauc gap did no better than predicting no change. There were too few cases to judge dielectric constant κ. No formation energy or thermal conductivity was compared. The check didn't have the cap on the spectrum, or our DFT code's relaxation, spectra and levels, so the errors with those are untested.", "properties": {"density": {"bar": "met", "least_change_taken_as_resolved": "10%"}, "Young's modulus": {"bar": "missed, with an error in a change of 20%, against a bar of 13% and 44% for predicting no change", "least_change_taken_as_resolved": "22%"}, "refractive index": {"bar": "missed, with an error in a change of 11%, against a bar of 3.5% and 22% for predicting no change", "least_change_taken_as_resolved": "13%"}, "mean bond length": {"bar": "missed, with an error in a change of 2.7% among films, against a bar of 2% and 22% for predicting no change", "least_change_taken_as_resolved": "4%"}, "mean coordination number": {"bar": "missed, with an error in a change of 13% (15% among films), against a bar of 10% and 69% for predicting no change", "least_change_taken_as_resolved": "17%"}}, "failed": {"Tauc gap, between like materials": "an error in a change of 29%, against a bar of 9% and 24% for predicting no change"}}, "density_g_per_cm3": {"mean": 4.938, "standard_error": 0.007, "cells": 6}, "youngs_modulus_gpa": null, "refractive_index": {"mean": 4.198, "standard_error": 0.027, "cells": 6}, "tauc_gap_ev": {"mean": 0.718, "standard_error": 0.038, "cells": 6}, "mean_coordination": {"mean": 2.99, "standard_error": 0.007, "cells": 6}, "mean_bond_length_angstrom": {"mean": 2.635, "standard_error": 0.002, "cells": 6}, "formation_energy_ev_per_atom": {"mean": 0.085, "standard_error": 0.003, "cells": 6}, "reuss_lower_bound_on_youngs_modulus_gpa": null, "neighbours": {"Sb": {"Sb": {"number": 1.312, "median_distance_angstrom": 2.913}, "Si": {"number": 0.823, "median_distance_angstrom": 2.617}, "Te": {"number": 0.938, "median_distance_angstrom": 2.859}}, "Si": {"Sb": {"number": 0.823, "median_distance_angstrom": 2.617}, "Si": {"number": 1.854, "median_distance_angstrom": 2.352}, "Te": {"number": 1.312, "median_distance_angstrom": 2.544}}, "Te": {"Sb": {"number": 0.833, "median_distance_angstrom": 2.859}, "Si": {"number": 1.167, "median_distance_angstrom": 2.544}, "Te": {"number": 0.028, "median_distance_angstrom": 2.789}}}, "spectrum": {"note": "Near and below the gap it includes the defect states that so fast a quench leaves. There one cell's transition can dominate, and so coarse a mesh can exaggerate it.", "photon_energy_ev": [0.2, 0.7, 1.2, 1.7, 2.2, 2.7, 3.2, 3.7], "epsilon_2": [0.0, 2.24, 5.839, 10.346, 13.834, 15.312, 15.91, 15.372]}, "each_cells_hse06_gap_between_levels_at_gamma_ev": [0.555, 0.768, 0.736, 0.417, 0.719, 0.817], "hse06_shift_of_the_spectrum_ev": 0.275, "each_cells_refractive_index": [4.193, 4.142, 4.138, 4.314, 4.23, 4.167], "notes_on_the_results": {"why_null": "Values of youngs_modulus_gpa and reuss_lower_bound_on_youngs_modulus_gpa that aren't known to be sound are left out.", "remarks": ["Cell 1 gave no response to a field. As VASP had left it, its gap in r²SCAN is under 0.25 eV, which is too narrow for a finite field.", "Cell 3 gave no response to a field. The electrons didn't reach self-consistency.", "Cell 4 gave no response to a field. As VASP had left it, its gap in r²SCAN is under 0.25 eV, which is too narrow for a finite field.", "HSE06's highest filled and lowest empty levels at Γ may be a defect's.", "HSE06's shift is how much further apart it puts the six levels on each side of the gap, on average, than r²SCAN does.", "Tauc's line is fitted to the cells' mean r²SCAN spectrum of independent electrons, raised by HSE06's shift, where α is 100,000 to 400,000 cm⁻¹.", "The cells that have a spectrum have a mean density of 4.938 g/cm³.", "These cells' mean spectrum absorbs at the index's wavelength (α is about 30,000 cm⁻¹, before any cap), so that figure is the real part.", "The index depends on the place and the shape of its cut. With a linear ramp from 0.2 eV below the cut to 0.2 eV above it, in place of the cap, it would be 4.269."]}, "run_times": ["melt and quench on a learned NEP in LAMMPS, and an anneal on PET-MAD-S 1.6, 6 runs (100 atoms): 1,237 to 1,285 s each on 4 vCPUs (AMD EPYC).", "r²SCAN+rVV10 relaxation in our DFT code, 6 runs (100 atoms): 59 to 155 s each on 8 vCPUs (AMD EPYC, Intel Xeon).", "r²SCAN optical spectrum and HSE06 levels in our DFT code, 6 runs (100 atoms): 89 to 168 s each on 16 vCPUs (AMD EPYC)."]}